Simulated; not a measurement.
{"formula": "AgRuF6", "space_group": "F-43m", "property": "magnetic ground state among collinear orders", "method": {"name": "r²SCAN", "program": "dft", "known_error": "On insulators without a U in our tests, it told rightly whether a magnet has a net moment or is an antiferromagnet in 124 of 135, missed measured ordered moments by 0.4 μB on average, and gave an order to 9 of 22 that really have none. Its competing phases and elements may have used any of our builds. Put on one zero, their energies agreed within 0.13 meV per atom in nine of ten, but about one magnetic run in fifty ended in another state."}, "notes": ["The moments are spins alone, and a site's is that within a sphere whose radius is about 0.4 of its atom's shortest bond. That holds only a third to three quarters of a 4d or 5d ion's spin."], "caution": "Some of these results are doubtful; see the notes after them.", "values": {"magnetic_order": "antiferromagnetic", "kind_of_order_is_decided_in_this_method": true, "net_moment_μB_per_formula_unit": 0.0, "site_moments_μB": {"Ru": [1.61, -1.61], "F": [0.12, -0.12]}, "list_of_orders": [{"order": "the ground state's order (spins opposed in 2/3 of the Ru–Ru pairs at 5.55 Å)", "energy_meV_per_magnetic_atom": -4.5}, {"order": "spins opposed in half of the Ru–Ru pairs at 5.55 Å", "energy_meV_per_magnetic_atom": -3.4}, {"order": "parallel spins", "energy_meV_per_magnetic_atom": 0}, {"order": "no moments", "energy_meV_per_magnetic_atom": 1517}]}, "structure": {"cell": {"a": 7.846}, "sites": [["Ag", "4a", 0, 0, 0], ["Ru", "4c", 0.25, 0.25, 0.25], ["F", "24g", 0.488, 0.25, 0.25]], "relaxed_in": "r²SCAN", "starting_structure": "a calculated one from the Open Quantum Materials Database"}, "ground_state": {"method": "r²SCAN", "program": "dft", "energy_above_hull_meV_per_atom": 69}, "notes_on_the_results": {"notes": ["By their coarse meshes of k-points, the list's energies can be several meV off.", "The crystal lies 69 meV per atom above another structure of this formula, one from Alexandria in space group R-3.", "Spins are opposed in 2/3 of the Ru–Ru pairs at 5.55 Å and in none at 7.85 Å. The spins form alternating (100) layers, 3.9 Å apart.", "This is the lowest state found from four collinear starts. The list's distances and energies, per Ru, are from rougher runs with fewer k-points, on the structure relaxed from parallel spins. With the two compared states relaxed and with the full k-points, this state lies 4.5 meV per Ru below parallel spins. In the list, the state at +1517 is a metal.", "In its magnetic order, a distortion strains the crystal by up to 0.2%, which is averaged out in the structure that is given.", "Without a U, the gap in r²SCAN of a compound with moments on an open d shell can be several times too narrow.", "The ground state leaves out spin–orbit coupling, which is strong on Ru, and can change or remove the moments, and with them the order and any gap."]}}